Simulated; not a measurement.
{"formula": "Sr6Au3Zn", "space_group": "P2_1/m", "property": "electric field gradients and quadrupole couplings", "method": {"name": "r²SCAN", "program": "dft", "known_error": "These runs use's own PAW data, which differ from the ground state's."}, "notes": ["The gradients are for atoms at rest. Vzz is the tensor's principal value of largest size. A coupling is the size of eQVzz/h, for the isotope's tabulated quadrupole moment Q (Stone, IAEA, INDC(NDS)-0833, 2021). A site's number counts its element's sites in the structure's order.", "Spin–orbit coupling is left out, which can move the gradients at and beside Au. In our tests it moved some heavy elements' by next to nothing, and Bi's in Bi₂Se₃ by over half."], "caution": "Some of these results are doubtful; see the notes after them.", "values": {"sites": {"Sr1": {"Vzz_1e21_V_per_m2": 1.77, "asymmetry": 0.54, "isotope": "87Sr", "quadrupole_coupling_size_MHz": 13.1, "highest_NQR_line_MHz": 2.13}, "Sr2": {"Vzz_1e21_V_per_m2": 1.39, "asymmetry": 0.22, "isotope": "87Sr", "quadrupole_coupling_size_MHz": 10.2, "highest_NQR_line_MHz": 1.7}, "Sr3": {"Vzz_1e21_V_per_m2": 3.68, "asymmetry": 0.16, "isotope": "87Sr", "quadrupole_coupling_size_MHz": 27.1, "highest_NQR_line_MHz": 4.51}, "Sr4": {"Vzz_1e21_V_per_m2": 3.8, "asymmetry": 0.07, "isotope": "87Sr", "quadrupole_coupling_size_MHz": 28.0, "highest_NQR_line_MHz": 4.66}, "Sr5": {"Vzz_1e21_V_per_m2": -2.61, "asymmetry": 0.87, "isotope": "87Sr", "quadrupole_coupling_size_MHz": 19.2, "highest_NQR_line_MHz": 3.0}, "Sr6": {"Vzz_1e21_V_per_m2": 4.95, "asymmetry": 0.08, "isotope": "87Sr", "quadrupole_coupling_size_MHz": 36.5, "highest_NQR_line_MHz": 6.08}, "Au1": {"Vzz_1e21_V_per_m2": -12.5, "asymmetry": 0.22, "Vzz_axis": "at 17° to its shortest bond (to Zn)", "isotope": "197Au", "quadrupole_coupling_size_MHz": 166, "highest_NQR_line_MHz": 83.5}, "Au2": {"Vzz_1e21_V_per_m2": 15.9, "asymmetry": 0.62, "Vzz_axis": "at 87° to its shortest bond (to Au)", "isotope": "197Au", "quadrupole_coupling_size_MHz": 210, "highest_NQR_line_MHz": 111}, "Au3": {"Vzz_1e21_V_per_m2": -11.7, "asymmetry": 0.06, "Vzz_axis": "at 68° to its shortest bond (to Sr)", "isotope": "197Au", "quadrupole_coupling_size_MHz": 155, "highest_NQR_line_MHz": 77.7}, "Zn": {"Vzz_1e21_V_per_m2": -1.36, "asymmetry": 0.1, "isotope": "67Zn", "quadrupole_coupling_size_MHz": 4.0, "highest_NQR_line_MHz": 1.2}}}, "structure": {"cell": {"a": 11.745, "b": 4.533, "c": 14.41, "beta": 111.81}, "sites": [["Sr", "2e", 0.0149, 0.25, 0.3902], ["Sr", "2e", 0.0637, 0.25, 0.9074], ["Sr", "2e", 0.3893, 0.25, 0.5799], ["Sr", "2e", 0.6589, 0.25, 0.9075], ["Sr", "2e", 0.6596, 0.25, 0.1956], ["Sr", "2e", 0.7491, 0.25, 0.6776], ["Au", "2e", 0.1636, 0.25, 0.1539], ["Au", "2e", 0.4116, 0.25, 0.9696], ["Au", "2e", 0.809, 0.25, 0.4774], ["Zn", "2e", 0.4151, 0.25, 0.2725]], "relaxed_in": "r²SCAN", "starting_structure": "a calculated one from the Alexandria database"}, "ground_state": {"method": "r²SCAN", "program": "dft", "energy_above_hull_meV_per_atom": 62, "magnetic_order": "none"}, "notes_on_the_results": {"notes": ["By Löwdin's projections in the DFT code, Au1's d orbitals hold 9.71 electrons, and dxy + dx²−y² − (dxz + dyz)/2 − dz² is 0.00, with z along the axis of Vzz; Au2's d orbitals hold 9.71 electrons, and dxy + dx²−y² − (dxz + dyz)/2 − dz² is 0.00, with z along the axis of Vzz; Au3's d orbitals hold 9.69 electrons, and dxy + dx²−y² − (dxz + dyz)/2 − dz² is 0.00, with z along the axis of Vzz. These counts move charge from anions to cations, so they compare only between sites with like neighbours, and to about 0.03 electron. A positive imbalance makes Vzz more positive, but uneven p orbitals, which aren't counted, often outweigh it.", "The gradient at Au1, Au2 and Au3 is less sure than the known error says. Those of linear gold(I) were 11 to 38% too small, and those of square-planar gold(III) up to 1.9 mm/s off, most of all where the measured one is near zero.", "At Sr1, Sr2, Sr3, Sr4, Sr5, Sr6 and Zn, a coarser mesh of k-points may change the gradient by up to a quarter, or by 0.04 × 10²¹ V/m² where it is small.", "Where the asymmetry is near 1, Vzz's sign and axis say little."]}, "run_times": {"this_property": ["r²SCAN single point with electric field gradients (20 atoms, 280 k-points): 2.1 min on 16 vCPUs (Intel Xeon).", "r²SCAN single point with electric field gradients on a coarser k-mesh as a check (20 atoms, 140 k-points): 1.9 min on 4 vCPUs (Intel Xeon).", "r²SCAN single point (20 atoms, 140 k-points): 89 s on 16 vCPUs (Intel Xeon).", "Together these used 65 vCPU-minutes."]}}